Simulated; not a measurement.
{"formula": "Ba4AlSbO8", "space_group": "Cmmm", "property": "effective masses", "method": {"name": "r²SCAN without spin–orbit coupling or phonons, as the bare bands' conductivity masses, averaged over each edge's carriers at 300 K", "program": "The DFT code and BoltzTraP2 26.3.1", "known_error": "In our tests against HSE06 with spin–orbit coupling, r²SCAN's mean masses were 8% off for the electrons of 12 semiconductors and 13% off for the holes of nine, which were mostly too light."}, "notes": ["A carrier's mass is the harmonic mean over directions.", "The distance to the next band is the least at one k-point, among the states within 0.1 eV of the edge.", "Coordinates of k are in the reciprocal axes of the conventional cell.", "The remaining notes are on the crystal's structure and ground state.", "The gap in r²SCAN is typically 20 to 30% too narrow, by our tests."], "values": {"electron_mass_mₑ": 0.5, "electron_masses_by_direction_mₑ": {"along a": 0.48, "along c": 0.49, "along b": 0.52}, "electron_density_of_states_mass_mₑ": 0.49, "effective_density_of_conduction_states_at_300_K_per_cm3": 8.6e+18, "conduction_bottom_at": "Γ", "distance_to_the_next_conduction_band_eV": 0.33, "hole_mass_mₑ": 1.8, "hole_masses_by_direction_mₑ": {"along a": 1.0, "along c": 1.7, "along b": 8.6}, "hole_density_of_states_mass_mₑ": 5.3, "effective_density_of_valence_states_at_300_K_per_cm3": 3.1e+20, "valence_top_at": "zone-boundary point k = (0, 1, 0.5)", "distance_to_the_next_valence_band_eV": 0.0}, "structure": {"cell": {"a": 5.702, "b": 13.236, "c": 5.696}, "sites": [["Ba", "4i", 0, 0.3521, 0], ["Ba", "4j", 0, 0.1441, 0.5], ["Al", "2a", 0, 0, 0], ["Sb", "2c", 0.5, 0, 0.5], ["O", "4i", 0, 0.1434, 0], ["O", "4j", 0, 0.3487, 0.5], ["O", "8o", 0.2512, 0, 0.2513]], "relaxed_in": "r²SCAN", "starting_structure": "a calculated one, made by putting other elements into a structure from the Materials Project or the Crystallography Open Database and relaxing it with the learned potential PET-OMat"}, "ground_state": {"method": "r²SCAN", "program": "dft", "energy_above_hull_meV_per_atom": 0, "magnetic_order": "none"}, "run_times": {"this_property": ["r²SCAN single point with band energies (14 atoms, 48 k-points, bands at 58 k-points): 11 s on 4 vCPUs (AMD EPYC).", "r²SCAN single point with band energies, 5 runs (14 atoms, 48 k-points): from 9 s (bands at 86 k-points) to 18 s (bands at 320 k-points) on 16 vCPUs (AMD EPYC), summing to 75 s.", "BoltzTraP2, band interpolation and Boltzmann transport (14 atoms, 6 bands, 640 irreducible k-points): 21 s on 4 vCPUs (Intel Xeon).", "Together these used 22 vCPU-minutes."]}}